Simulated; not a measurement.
{"molecule": "TiFCl", "what": "The cross section and rate for the ionisation of chlorofluorotitanium by electrons, with its polarisability, in the gas", "formula": "ClFTi", "about": "Each species is calculated as one molecule in vacuum, in its lowest form found. Molecules are chosen to fill series, and some have never been made.", "series": ["The ions of MFCl, in the gas", "The ions of TiClX, in the gas", "The ions of TiFX, in the gas", "The ions of TiFₙCl, in the gas", "The ions of TiF₂₋ₙClₙ, in the gas", "The ions of TiFClₙ, in the gas"], "method": {"structure": "The lowest form found of the neutral, a triplet, from starts that the learned potential OrbMol-v2 proposed. It was relaxed in ωB97X-D3(BJ), in PySCF.", "cross_section": "The binary-encounter-Bethe (BEB) model of Kim and Rudd (Phys. Rev. A 50, 3954), a formula with no fitted constant, on the binding and kinetic energies of Hartree–Fock orbitals from PySCF 2.15.1. Those are in def2-TZVP. The level with the largest share (96%) of the orbital that ωB97X-D3(BJ)'s ion lacks is moved to ωB97M-V's vertical ionisation energy, as is any that lies above that, and the others keep Hartree–Fock's energies, which are often too deep. The rates depend strongly on those levels, so they're rougher than the peak. It's the total over all the ions that a collision gives, but leaves out excitation followed by autoionisation. Orbitals of like energies are listed together. Atoms beyond Ne have that basis uncontracted, and SBKJC core potentials, after Huo and Kim (Chem. Phys. Lett. 319, 576). Ionisation from those cores is left out.", "on_G₀W₀'s_levels": "The same sum, on ωB97X-D3(BJ)'s orbitals in that basis, with their binding energies from PySCF's G₀W₀ (density-fitted, by analytic continuation), and with no level moved. Each estimates a band of the photoelectron spectrum, without spin–orbit coupling, though beyond about 20 eV a real band often breaks up into satellites. Levels that DFT puts deeper than 40 eV only keep DFT's energies, and are marked so. A level's make-up is Löwdin's, in the free atoms' orbitals. Each spin has levels of its own, which only roughly stand for the ion's multiplets.", "dipole_and_polarisability": "ωB97M-V without its VV10 term, in PySCF, with all electrons in x2c-TZVPPall and diffuse functions. The polarisability is the electronic part alone, from the dipole in small static fields."}, "checks_against_measurements": ["On 1 measured peak cross section of a transition metal's compound, BEB on Hartree–Fock's levels is off by 0.30 Å² (2.0%), but that is too few to judge. BEB on G₀W₀'s levels is off by 9.7%.", "The rates, and the cross sections away from the peak, aren't checked.", "On 23 measured first photoelectron bands of transition metals' compounds (mostly closed shells), G₀W₀ is off by a mean of 0.25 eV (2.6%) and at most 0.7 eV, which passes the limit of 5% that was set beforehand. Their deeper levels aren't checked.", "On 16 measured polarisabilities (of hydrides, halides, three metallocenes and OsO4), ωB97M-V is off by a mean of 0.31 Å³ (3.6%), which passes the limit of 6% that was set beforehand, as do its trends. It had no case like this one, so this counts as unchecked."], "vertical_ionisation_energy_eV": {"ωB97M-V": 8.2, "PBE0-D3(BJ)": 8.21, "r²SCAN-D4": 8.12, "B2GP-PLYP-D3(BJ)": 8.19, "CCSD(T)": 8.2}, "Hartree–Fock_orbitals_[binding_eV,kinetic_eV,electrons]": [[9.4, 60.5, 1, "moved to the ionisation energy"], [12.1, 36.0, 1], [12.3, 22.5, 3], [13.1, 92.0, 1], [13.2, 27.6, 1], [13.3, 33.0, 1], [16.3, 79.6, 4], [17.1, 83.4, 2], [28.5, 15.7, 2], [40.6, 106.9, 2], [48.3, 65.6, 2], [49.2, 64.4, 1], [52.3, 65.2, 3], [78.9, 36.9, 1], [82.0, 37.0, 1], [713.8, 1013.4, 2]], "BEB_cross_section_Å²": {"10 eV": 0.124, "12 eV": 0.259, "15 eV": 1.09, "20 eV": 2.73, "30 eV": 4.98, "50 eV": 6.85, "70 eV": 7.39, "100 eV": 7.37, "200 eV": 6.13, "500 eV": 3.77, "1000 eV": 2.33}, "its_peak": {"eV": 82, "Å²": 7.45}, "BEB_rate_coefficient_for_Maxwellian_electrons_m³_per_s": {"kT = 2 eV": {"value": 2.1e-16, "with_the_methods'_highest_and_lowest_ionisation_energies": [2.1e-16, 2.1e-16]}, "kT = 3 eV": {"value": 1.5e-15, "with_the_methods'_highest_and_lowest_ionisation_energies": [1.5e-15, 1.6e-15]}, "kT = 5 eV": {"value": 9.8e-15, "with_the_methods'_highest_and_lowest_ionisation_energies": [9.8e-15, 9.9e-15]}, "kT = 10 eV": {"value": 5.1e-14, "with_the_methods'_highest_and_lowest_ionisation_energies": [5.1e-14, 5.1e-14]}}, "on_G₀W₀'s_levels": {"G₀W₀_levels_[binding_eV,kinetic_eV,electrons,make-up]": [[8.1, 62.3, 1, "52% Ti 3d, 39% Ti 4s"], [9.5, 102.3, 1, "88% Ti 3d"], [11.8, 23.6, 3, "93% Cl 3p"], [11.8, 25.8, 1, "89% Cl 3p"], [12.6, 33.0, 2, "84% Cl 3p"], [14.6, 80.5, 4, "92% F 2p"], [15.2, 83.3, 2, "82% F 2p"], [24.1, 15.9, 2, "92% Cl 3s"], [35.2, 108.7, 2, "90% F 2s"], [43.5, 64.6, 3, "98% Ti 3p", "DFT's"], [45.2, 64.9, 3, "98% Ti 3p", "DFT's"], [68.8, 36.6, 1, "99% Ti 3s", "DFT's"], [70.4, 36.8, 1, "99% Ti 3s", "DFT's"], [672.8, 1012.9, 2, "100% F 1s", "DFT's"]], "BEB_cross_section_Å²": {"10 eV": 0.144, "12 eV": 0.379, "15 eV": 1.47, "20 eV": 3.43, "30 eV": 5.93, "50 eV": 7.96, "70 eV": 8.51, "100 eV": 8.43, "200 eV": 6.95, "500 eV": 4.24, "1000 eV": 2.62}, "its_peak": {"eV": 80, "Å²": 8.55}, "BEB_rate_coefficient_for_Maxwellian_electrons_m³_per_s": {"kT = 2 eV": 2.8e-16, "kT = 3 eV": 2e-15, "kT = 5 eV": 1.2e-14, "kT = 10 eV": 6.1e-14}, "agreement": "Its first level, at 8.13 eV, is 1% below ωB97M-V's vertical ionisation energy. Its peak is 15% above that on Hartree–Fock's levels, and its rate at kT = 3 eV is 31% above theirs."}, "in_ωB97M-V": {"dipole_moment_D": 2.24, "mean_polarisability_Å³": 8.91}, "atoms_in_ωB97X-D3(BJ)_Å": "Ti 0.000 0.000 0.000; F -0.670 0.588 1.576; Cl 1.133 -1.622 -1.059", "run_times": ["ωB97X-D3(BJ) relaxations of a neutral species, with its vibrations, and its single points in four functionals and with spin–orbit coupling, and its ions at that structure, its Hartree–Fock orbitals and its dipole in small fields, in PySCF (3 atoms): 575 s on 4 vCPUs (Intel Xeon).", "ωB97X-D3(BJ) single points of a neutral and its cation, with the neutral's Hartree–Fock orbitals and G0W0 levels, in PySCF (3 atoms): 45 s on 4 vCPUs (Intel Xeon)."]}